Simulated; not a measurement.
{"material": "NbIr on 3C-SiC(001)", "family": "contacts to silicon carbide", "design": {"semiconductor": "3C-SiC", "face": "(001)", "contact": "NbIr"}, "name": "NbIr on 3C-SiC(001)", "semiconductor": "3C-SiC", "semiconductor_face": "(001)", "contact": "NbIr", "contact_structure": "relaxed from COD 2310164", "contact_space_group": "P4/mmm", "spin": "none, so any magnetic order is left out", "terminating_element": null, "segregated_element": null, "method": "Periodic cells of alternating semiconductor and contact, each with two interfaces and its own orientation of the contact, which takes the strain. The learned potential PET-MAD chose each cell's endings and arrangement. Our DFT code then relaxed all but the semiconductor's middle in r²SCAN (PAW, 480 eV). A barrier joins r²SCAN's Fermi level to the bulk's HSE06 band edges through the electrostatic potential in that middle, with spin–orbit coupling in the valence edge. It and the interface energy are means of the cell's two interfaces. The interface energy is against the bulk semiconductor and the strained contact, whose strain energy is the learned potential's, at the chemical potentials given, which are in the middle of any range that is left free, and against the pure element for any added atoms. That with no reservoir has each cell at the potentials that favour it least, of those that the two crystals allow. A relaxation has settled once its forces are under 0.12 eV/Å and the next step promises under 0.03 eV, or once they are under 0.35 eV/Å and two steps have gained under 0.03 eV.", "check_against_measurements": {"summary": "This method failed its comparison with measurements on such contacts. Against 8 published barriers of cleanly laid or reacted contacts on bare 6H-SiC, it was 0.39 eV off (root mean square), and 0.18 eV too high on average. Seven more, on oxygen-covered 3C-SiC, were 0.71 eV too low. Over all 15, the difference between two contacts was 0.51 eV off, which is worse than the 0.41 eV of predicting none, and had the right sign in only 12 of 23 pairs that differ by 0.2 eV or more. Most compounds, and interface energies, are unchecked. The calculated gaps are 0.11 to 0.14 eV under the measured ones in Hara's thesis (Kyoto University). So these values are this method's, and aren't known to be a real contact's.", "properties": {}}, "notes": ["with one cell, the barrier is that of the arrangement found, and another search could give a different one", "every interface is clean and at 0 K; the search lets the outer 3 to 4 Å of each crystal mix, which for a reactive metal can take up most or all of the contact, as that may be only 11 Å thick", "the search is short and can miss the lowest arrangement, and the barriers have no image lowering or band bending", "the k-mesh is shifted to leave out the zone's centre, so states at a band's very edge aren't sampled; a negative barrier means that the Fermi level lies in the band, and its size is rough", "VASP supplied the band edges' small steps from the k-mesh to the true extrema, and the spin–orbit shift"], "electron_barrier_eV": 0.76, "hole_barrier_eV": 1.46, "hse06_band_gap_eV": 2.22, "interface_energy_J_per_m2": 1.84, "interface_energy_with_no_reservoir_J_per_m2": 2.61, "values_are": "means over the cells", "cells_without_a_result": 0, "barrier_standard_error_eV": 0.27, "barrier_standard_error_is": "from the 0.27 eV by which such a contact's cells usually scatter", "chemical_potentials_against_the_elements_eV": {"Si": -0.36, "C": -0.36, "Nb": -0.59, "Ir": -0.59}, "cells": [{"contact_face": "(001)", "contact_strains_percent": [1.5, 1.5], "area_angstrom2": 75.8, "formula": "C72Ir35Nb28Si81", "electron_barrier_eV": 0.76, "hole_barrier_eV": 1.46, "interface_energy_J_per_m2": 1.84, "k_mesh": [4, 4, 1], "largest_force_eV_per_angstrom": 0.114, "relaxation_settled": true, "thickest_mixed_layer_angstrom": 0.5, "contact_atoms": 63, "contact_atoms_over_3.6_angstrom_from_the_semiconductors": 39, "structure_from_the_learned_potential": {"lattice_angstrom": [[6.157, 6.157, 0.0], [-6.157, 6.157, 0.0], [2.293, 3.719, 35.105]], "species": ["Nb", "Nb", "Nb", "Nb", "Nb", "Nb", "Nb", "Nb", "Nb", "Ir", "Ir", "Ir", "Ir", "Ir", "Ir", "Ir", "Ir", "Ir", "Si", "Si", "Nb", "Si", "Si", "Si", "Si", "Si", "Si", "C", "C", "C", "C", "C", "C", "C", "C", "Si", "Si", "Si", "Si", "Si", "Si", "Si", "Si", "C", "C", "C", "C", "C", "C", "C", "C", "Si", "Si", "Si", "Si", "Si", "Si", "Si", "Si", "C", "C", "C", "C", "C", "C", "C", "C", "Si", "Si", "Si", "Si", "Si", "Si", "Si", "Si", "C", "C", "C", "C", "C", "C", "C", "C", "Si", "Si", "Si", "Si", "Si", "Si", "Si", "Si", "C", "C", "C", "C", "C", "C", "C", "C", "Si", "Si", "Si", "Si", "Si", "Si", "Si", "Si", "C", "C", "C", "C", "C", "C", "C", "C", "Si", "Si", "Si", "Si", "Si", "Si", "Si", "Si", "C", "C", "C", "C", "C", "C", "C", "C", "Si", "Si", "Si", "Si", "Si", "Si", "Si", "Si", "C", "C", "C", "C", "C", "C", "C", "C", "Si", "Si", "Si", "Si", "Si", "Si", "Si", "Si", "C", "C", "C", "C", "C", "C", "C", "C", "Si", "Si", "Si", "Si", "Si", "Si", "Si", "Si", "Ir", "Ir", "Ir", "Ir", "Ir", "Ir", "Ir", "Ir", "Si", "Nb", "Nb", "Nb", "Nb", "Nb", "Nb", "Nb", "Nb", "Nb", "Ir", "Ir", "Ir", "Ir", "Ir", "Ir", "Ir", "Ir", "Ir", "Nb", "Nb", "Nb", "Nb", "Nb", "Nb", "Nb", "Nb", "Nb", "Ir", "Ir", "Ir", "Ir", "Ir", "Ir", "Ir", "Ir", "Ir"], "cartesian_positions_angstrom": [[-2.062, 3.62, -14.342], [2.071, 3.634, -14.354], [-1.992, 7.822, -14.328], [1.999, 7.807, -14.337], [4.154, 5.726, -14.269], [0.012, 5.764, -14.287], [-4.167, 5.729, -14.242], [-0.006, 9.851, -14.245], [-0.006, 1.535, -14.191], [2.071, 5.726, -12.458], [-2.061, 5.722, -12.472], [0.006, 3.683, -12.457], [2.103, 9.866, -12.36], [-2.099, 9.872, -12.361], [3.988, 7.771, -12.32], [-3.982, 7.776, -12.32], [0.002, 7.78, -12.27], [-0.001, 11.797, -12.219], [1.972, 3.7, -11.065], [-1.969, 3.7, -11.069], [0.001, 5.723, -10.638], [1.769, 7.81, -10.625], [-1.768, 7.806, -10.626], [1.338, 10.777, -10.32], [-1.342, 10.777, -10.317], [-1.182, 1.382, -10.236], [1.18, 1.381, -10.239], [-1.567, 3.042, -9.311], [1.567, 3.041, -9.311], [-1.499, 6.276, -9.276], [1.498, 6.278, -9.276], [-1.531, 9.212, -9.275], [1.529, 9.213, -9.274], [4.591, 6.074, -9.182], [-4.592, 6.074, -9.183], [0.0, 3.146, -8.254], [-3.022, 6.152, -8.201], [3.021, 6.151, -8.199], [-3.076, 9.23, -8.2], [3.075, 9.231, -8.202], [-0.001, 9.191, -8.183], [0.0, 12.276, -8.111], [-0.002, 6.233, -8.074], [-0.001, 1.576, -7.12], [3.051, 4.61, -7.097], [-3.053, 4.611, -7.098], [3.069, 7.697, -7.092], [-3.07, 7.696, -7.09], [-0.001, 4.636, -7.083], [-0.0, 10.733, -7.064], [-0.0, 7.735, -7.011], [-1.54, 1.548, -6.011], [1.539, 1.548, -6.011], [4.605, 4.612, -5.997], [-4.605, 4.612, -5.997], [-1.538, 4.613, -5.988], [1.537, 4.613, -5.988], [1.557, 7.707, -5.968], [-1.557, 7.707, -5.967], [-1.538, 3.077, -4.901], [-1.541, 6.156, -4.897], [-4.619, 6.161, -4.913], [1.537, 3.077, -4.901], [1.541, 6.156, -4.897], [1.548, 9.242, -4.89], [-1.549, 9.242, -4.89], [4.618, 6.161, -4.913], [0.0, 0.0, -3.81], [0.0, 3.079, -3.81], [-3.079, 3.079, -3.81], [-3.079, 6.157, -3.81], [3.079, 3.079, -3.81], [3.079, 6.157, -3.81], [0.0, 6.157, -3.81], [0.0, 9.236, -3.81], [0.0, 1.539, -2.721], [0.0, 4.618, -2.721], [-3.079, 4.618, -2.721], [-3.079, 7.696, -2.721], [3.079, 4.618, -2.721], [3.079, 7.696, -2.721], [0.0, 7.696, -2.721], [0.0, 10.775, -2.721], [1.539, 10.775, -1.633], [1.539, 1.539, -1.633], [4.618, 7.696, -1.633], [-1.539, 4.618, -1.633], [-1.539, 7.696, -1.633], [4.618, 4.618, -1.633], [1.539, 4.618, -1.633], [1.539, 7.696, -1.633], [-4.618, 6.157, -0.544], [1.539, 3.079, -0.544], [-1.539, 3.079, -0.544], [-1.539, 6.157, -0.544], [-1.539, 9.236, -0.544], [4.618, 6.157, -0.544], [1.539, 6.157, -0.544], [1.539, 9.236, -0.544], [-3.079, 3.079, 0.544], [-3.079, 6.157, 0.544], [0.0, 0.0, 0.544], [0.0, 3.079, 0.544], [0.0, 6.157, 0.544], [0.0, 9.236, 0.544], [3.079, 3.079, 0.544], [3.079, 6.157, 0.544], [-3.079, 4.618, 1.633], [-3.079, 7.696, 1.633], [0.0, 1.539, 1.633], [0.0, 4.618, 1.633], [0.0, 7.696, 1.633], [0.0, 10.775, 1.633], [3.079, 4.618, 1.633], [3.079, 7.696, 1.633], [4.618, 7.696, 2.721], [-1.539, 4.618, 2.721], [-4.618, 4.618, 2.721], [1.539, 1.539, 2.721], [1.539, 4.618, 2.721], [1.539, 7.696, 2.721], [-1.539, 7.696, 2.721], [4.618, 4.618, 2.721], [-1.539, 3.079, 3.81], [-1.539, 6.157, 3.81], [-4.618, 6.157, 3.81], [1.539, 3.079, 3.81], [1.539, 6.157, 3.81], [1.539, 9.236, 3.81], [-1.539, 9.236, 3.81], [4.618, 6.157, 3.81], [-0.002, 0.003, 4.902], [0.004, 3.077, 4.9], [-3.079, 3.078, 4.899], [-3.082, 6.151, 4.902], [3.073, 3.08, 4.902], [3.083, 6.153, 4.902], [0.004, 6.146, 4.901], [0.001, 9.237, 4.901], [0.004, 7.688, 5.981], [-3.103, 7.695, 5.987], [3.097, 7.696, 5.985], [-3.083, 4.611, 5.996], [-0.009, 10.783, 5.996], [-0.002, 1.543, 5.996], [0.018, 4.603, 5.999], [3.08, 4.616, 6.004], [-1.554, 7.69, 7.044], [1.559, 7.674, 7.06], [-1.528, 4.597, 7.077], [1.524, 10.775, 7.087], [4.616, 4.63, 7.097], [-1.529, 1.569, 7.095], [1.522, 1.533, 7.101], [1.554, 4.6, 7.117], [-1.557, 6.142, 8.09], [1.538, 9.22, 8.113], [-1.53, 9.237, 8.155], [4.604, 6.185, 8.169], [1.556, 6.143, 8.188], [1.569, 3.053, 8.209], [-4.659, 6.147, 8.214], [-1.512, 3.092, 8.219], [0.012, 8.873, 9.183], [3.036, 9.268, 9.234], [-0.048, 6.389, 9.234], [-3.051, 6.168, 9.235], [-2.994, 9.056, 9.299], [3.07, 6.271, 9.316], [-0.06, 0.08, 9.338], [0.068, 3.14, 9.401], [-3.342, 4.702, 11.09], [-1.999, 7.383, 11.104], [2.697, 7.826, 11.143], [-0.081, 5.005, 11.151], [4.35, 5.387, 11.194], [0.098, 1.455, 11.215], [2.208, 3.375, 11.352], [0.268, 9.495, 11.406], [-1.598, 3.161, 11.536], [2.163, 5.477, 12.97], [0.2, 7.389, 12.965], [-3.869, 7.355, 13.018], [0.356, 11.558, 13.066], [-1.87, 9.496, 13.07], [4.39, 7.261, 13.263], [-1.795, 5.398, 13.251], [2.312, 9.387, 13.408], [0.252, 3.255, 13.444], [4.345, 5.306, 15.022], [0.206, 9.436, 15.004], [2.264, 7.346, 15.078], [2.331, 3.304, 15.033], [-1.81, 7.426, 15.025], [0.253, 5.392, 15.062], [0.274, 1.187, 15.117], [-3.865, 5.359, 15.09], [-1.812, 3.271, 15.185], [-1.802, 9.451, 16.996], [0.226, 7.418, 16.984], [2.301, 5.329, 16.99], [-3.836, 7.425, 16.971], [-1.799, 5.374, 16.991], [0.267, 3.303, 17.004], [0.222, 11.452, 16.977], [2.255, 9.417, 17.028], [4.332, 7.345, 17.0], [4.34, 5.316, 18.932], [0.235, 9.444, 18.947], [2.292, 7.374, 18.93], [2.298, 3.295, 18.913], [-1.82, 7.414, 18.914], [0.248, 5.328, 18.914], [0.256, 1.242, 18.882], [-3.86, 5.351, 18.861], [-1.806, 3.285, 18.902]]}, "structure_relaxed_in_r2scan": {"lattice_angstrom": [[6.157, 6.157, 0.0], [-6.157, 6.157, 0.0], [2.286, 3.691, 35.027]], "species": ["Nb", "Nb", "Nb", "Nb", "Nb", "Nb", "Nb", "Nb", "Nb", "Ir", "Ir", "Ir", "Ir", "Ir", "Ir", "Ir", "Ir", "Ir", "Si", "Si", "Nb", "Si", "Si", "Si", "Si", "Si", "Si", "C", "C", "C", "C", "C", "C", "C", "C", "Si", "Si", "Si", "Si", "Si", "Si", "Si", "Si", "C", "C", "C", "C", "C", "C", "C", "C", "Si", "Si", "Si", "Si", "Si", "Si", "Si", "Si", "C", "C", "C", "C", "C", "C", "C", "C", "Si", "Si", "Si", "Si", "Si", "Si", "Si", "Si", "C", "C", "C", "C", "C", "C", "C", "C", "Si", "Si", "Si", "Si", "Si", "Si", "Si", "Si", "C", "C", "C", "C", "C", "C", "C", "C", "Si", "Si", "Si", "Si", "Si", "Si", "Si", "Si", "C", "C", "C", "C", "C", "C", "C", "C", "Si", "Si", "Si", "Si", "Si", "Si", "Si", "Si", "C", "C", "C", "C", "C", "C", "C", "C", "Si", "Si", "Si", "Si", "Si", "Si", "Si", "Si", "C", "C", "C", "C", "C", "C", "C", "C", "Si", "Si", "Si", "Si", "Si", "Si", "Si", "Si", "C", "C", "C", "C", "C", "C", "C", "C", "Si", "Si", "Si", "Si", "Si", "Si", "Si", "Si", "Ir", "Ir", "Ir", "Ir", "Ir", "Ir", "Ir", "Ir", "Si", "Nb", "Nb", "Nb", "Nb", "Nb", "Nb", "Nb", "Nb", "Nb", "Ir", "Ir", "Ir", "Ir", "Ir", "Ir", "Ir", "Ir", "Ir", "Nb", "Nb", "Nb", "Nb", "Nb", "Nb", "Nb", "Nb", "Nb", "Ir", "Ir", "Ir", "Ir", "Ir", "Ir", "Ir", "Ir", "Ir"], "cartesian_positions_angstrom": [[-2.089, 3.629, -14.287], [2.111, 3.706, -14.332], [-1.98, 7.839, -14.323], [2.002, 7.766, -14.349], [4.125, 5.728, -14.256], [0.061, 5.756, -14.252], [-4.178, 5.723, -14.208], [-0.021, 9.855, -14.211], [-0.019, 1.54, -14.135], [2.077, 5.738, -12.402], [-2.042, 5.722, -12.472], [0.012, 3.684, -12.427], [2.098, 9.852, -12.342], [-2.102, 9.867, -12.348], [3.973, 7.76, -12.305], [-3.968, 7.769, -12.312], [0.014, 7.761, -12.265], [-0.004, 11.799, -12.19], [1.963, 3.679, -11.06], [-1.961, 3.691, -11.071], [-0.024, 5.77, -10.595], [1.742, 7.864, -10.613], [-1.752, 7.874, -10.639], [1.355, 10.782, -10.322], [-1.361, 10.779, -10.316], [-1.181, 1.376, -10.228], [1.18, 1.371, -10.237], [-1.572, 3.036, -9.31], [1.573, 3.03, -9.308], [-1.504, 6.258, -9.271], [1.504, 6.26, -9.289], [-1.526, 9.211, -9.258], [1.524, 9.216, -9.258], [4.584, 6.069, -9.175], [-4.583, 6.069, -9.18], [0.001, 3.142, -8.259], [-3.037, 6.153, -8.178], [3.034, 6.151, -8.182], [-3.075, 9.23, -8.192], [3.076, 9.234, -8.194], [-0.001, 9.186, -8.167], [0.0, 12.269, -8.114], [0.003, 6.216, -8.064], [-0.0, 1.57, -7.121], [3.05, 4.61, -7.088], [-3.051, 4.611, -7.087], [3.068, 7.696, -7.088], [-3.07, 7.696, -7.083], [0.001, 4.629, -7.079], [0.0, 10.735, -7.057], [0.002, 7.72, -7.011], [-1.538, 1.546, -6.011], [1.537, 1.548, -6.009], [4.605, 4.612, -5.994], [-4.605, 4.612, -5.992], [-1.536, 4.611, -5.985], [1.537, 4.611, -5.985], [1.558, 7.702, -5.968], [-1.557, 7.702, -5.968], [-1.537, 3.074, -4.9], [-1.541, 6.153, -4.894], [-4.619, 6.161, -4.91], [1.536, 3.075, -4.898], [1.541, 6.153, -4.894], [1.548, 9.24, -4.89], [-1.548, 9.24, -4.89], [4.619, 6.16, -4.91], [0.0, 0.0, -3.81], [0.0, 3.079, -3.81], [-3.079, 3.079, -3.81], [-3.079, 6.157, -3.81], [3.079, 3.079, -3.81], [3.079, 6.157, -3.81], [0.0, 6.157, -3.81], [0.0, 9.236, -3.81], [0.0, 1.539, -2.721], [0.0, 4.618, -2.721], [-3.079, 4.618, -2.721], [-3.079, 7.696, -2.721], [3.079, 4.618, -2.721], [3.079, 7.696, -2.721], [0.0, 7.696, -2.721], [0.0, 10.775, -2.721], [1.539, 10.775, -1.633], [1.539, 1.539, -1.633], [4.618, 7.696, -1.633], [-1.539, 4.618, -1.633], [-1.539, 7.696, -1.633], [4.618, 4.618, -1.633], [1.539, 4.618, -1.633], [1.539, 7.696, -1.633], [-4.618, 6.157, -0.544], [1.539, 3.079, -0.544], [-1.539, 3.079, -0.544], [-1.539, 6.157, -0.544], [-1.539, 9.236, -0.544], [4.618, 6.157, -0.544], [1.539, 6.157, -0.544], [1.539, 9.236, -0.544], [-3.079, 3.079, 0.544], [-3.079, 6.157, 0.544], [0.0, 0.0, 0.544], [0.0, 3.079, 0.544], [0.0, 6.157, 0.544], [0.0, 9.236, 0.544], [3.079, 3.079, 0.544], [3.079, 6.157, 0.544], [-3.079, 4.618, 1.633], [-3.079, 7.696, 1.633], [0.0, 1.539, 1.633], [0.0, 4.618, 1.633], [0.0, 7.696, 1.633], [0.0, 10.775, 1.633], [3.079, 4.618, 1.633], [3.079, 7.696, 1.633], [4.618, 7.696, 2.721], [-1.539, 4.618, 2.721], [-4.618, 4.618, 2.721], [1.539, 1.539, 2.721], [1.539, 4.618, 2.721], [1.539, 7.696, 2.721], [-1.539, 7.696, 2.721], [4.618, 4.618, 2.721], [-1.539, 3.079, 3.81], [-1.539, 6.157, 3.81], [-4.618, 6.157, 3.81], [1.539, 3.079, 3.81], [1.539, 6.157, 3.81], [1.539, 9.236, 3.81], [-1.539, 9.236, 3.81], [4.618, 6.157, 3.81], [-0.003, 0.005, 4.9], [0.005, 3.083, 4.898], [-3.08, 3.084, 4.898], [-3.082, 6.153, 4.9], [3.074, 3.084, 4.902], [3.084, 6.156, 4.902], [0.003, 6.15, 4.901], [0.001, 9.24, 4.902], [0.004, 7.692, 5.983], [-3.097, 7.698, 5.983], [3.094, 7.7, 5.981], [-3.087, 4.617, 5.993], [-0.009, 10.788, 5.993], [-0.002, 1.548, 5.989], [0.019, 4.61, 5.996], [3.084, 4.622, 5.999], [-1.553, 7.692, 7.046], [1.56, 7.685, 7.058], [-1.529, 4.604, 7.067], [1.519, 10.781, 7.084], [4.617, 4.63, 7.095], [-1.53, 1.579, 7.085], [1.523, 1.547, 7.087], [1.558, 4.612, 7.109], [-1.547, 6.145, 8.089], [1.524, 9.227, 8.116], [-1.534, 9.24, 8.161], [4.614, 6.186, 8.17], [1.564, 6.158, 8.188], [1.566, 3.067, 8.196], [-4.648, 6.163, 8.21], [-1.52, 3.102, 8.207], [0.003, 8.919, 9.22], [3.024, 9.286, 9.232], [-0.044, 6.352, 9.236], [-3.038, 6.155, 9.236], [-3.016, 9.059, 9.297], [3.09, 6.283, 9.311], [-0.046, 0.143, 9.31], [0.056, 3.143, 9.373], [-3.39, 4.71, 11.086], [-2.006, 7.363, 11.075], [2.705, 7.823, 11.124], [0.005, 4.991, 11.163], [4.298, 5.335, 11.181], [0.067, 1.466, 11.204], [2.235, 3.312, 11.39], [0.24, 9.453, 11.472], [-1.605, 3.2, 11.493], [2.229, 5.423, 12.976], [0.205, 7.283, 12.956], [-3.833, 7.282, 12.985], [0.309, 11.582, 13.031], [-1.892, 9.426, 13.093], [4.362, 7.298, 13.254], [-1.797, 5.326, 13.241], [2.352, 9.403, 13.416], [0.191, 3.224, 13.477], [4.339, 5.271, 14.968], [0.204, 9.417, 14.919], [2.243, 7.329, 15.04], [2.325, 3.27, 14.979], [-1.811, 7.4, 14.981], [0.269, 5.371, 15.037], [0.275, 1.151, 15.098], [-3.892, 5.341, 15.075], [-1.831, 3.248, 15.267], [-1.8, 9.427, 16.959], [0.21, 7.396, 16.985], [2.316, 5.304, 16.968], [-3.809, 7.417, 16.963], [-1.792, 5.426, 16.956], [0.356, 3.296, 16.98], [0.182, 11.405, 16.966], [2.147, 9.376, 16.993], [4.303, 7.24, 16.977], [4.331, 5.295, 18.935], [0.216, 9.412, 18.933], [2.275, 7.338, 18.931], [2.296, 3.267, 18.891], [-1.824, 7.391, 18.914], [0.242, 5.302, 18.872], [0.244, 1.22, 18.817], [-3.876, 5.33, 18.813], [-1.815, 3.252, 18.734]]}}], "notes_on_the_results": {"notes": ["the search could add or remove atoms at the chemical potentials given, as if from a reservoir, and the interface energy includes what that gained; had the two crystals been their only source, with pure elements left over, the same cells would give 2.61 J/m², or less if those elements reacted in turn"]}, "run_times": ["structure search with the learned potential PET-MAD, 3 runs (120 to 216 atoms): 589 to 1,391 s each on 16 vCPUs (AMD EPYC).", "r²SCAN relaxation in our DFT code (216 atoms): 310 s on 16 vCPUs (Intel Xeon).", "r²SCAN single point in our DFT code (216 atoms): 1,539 s on 16 vCPUs (Intel Xeon)."]}